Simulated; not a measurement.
{"step": "the O vacancy + H₂ → 2 H on its cations", "site": "a vacancy of O", "place": "0.5 Å into the amorphous InGaZnO₄ from interface 2, amorphous InGaZnO₄ over amorphous SiO₂", "stack": "amorphous SiO₂ on amorphous InGaZnO₄ (model 2)", "series": ["the reactions of one O vacancy (at O101, a vacancy of O) in a stack of amorphous SiO₂ on amorphous InGaZnO₄ (model 2), by the reagent", "the step the O vacancy + H₂ → 2 H on its cations, at the O vacancy of amorphous SiO₂ in a stack of amorphous SiO₂ on amorphous InGaZnO₄ (model 2), by its depth at interface 2, amorphous InGaZnO₄ over amorphous SiO₂"], "model": "The clean cell has 245 atoms and is 11.0 × 11.0 Å in the plane. It repeats 14 Å of amorphous InGaZnO₄ and 13 Å of amorphous SiO₂, with no vacuum. The periodic stack has 14 Å of amorphous InGaZnO₄ and 13 Å of amorphous SiO₂, with two abrupt interfaces and no hydrogen. Both glasses were melted and quenched together, with walls to keep their cations from mixing, on the learned potential NEP89, and then annealed on the learned potential PET-MAD, while a restraint kept the layers from polarising along the normal. This one was chosen from 8 that r²SCAN relaxed, by their energies, gaps, built-in fields and odd coordinations. r²SCAN aged it by keeping whichever of 280 local disturbances lowered it, and relaxed its atoms and its period at a fixed area. It is one model of many possible local structures.", "method": "Plane-wave PAW DFT in our DFT code, with waves that fade out about a cutoff of 510 eV and end at 561, the one k-point (¼, ¼, ¼) and 0.01 eV of Gaussian smearing. A model of springs sketched routes for this step, with its possible partners and the sides from which they meet. PET-MAD and another learned potential followed those, and proposed 3 routes. The meta-GGA r²SCAN took a single point at each one's top, and relaxed the ends of each, with all atoms free in a fixed lattice. It ran a climbing-image nudged elastic band of five inner images on 2 of them, and the one with about the lowest top is given, with a preference for the named bonds and for low ends. The screened hybrid HSE06 then relaxed that route's ends and band again. The values in the double range-separated hybrid HISS are single points on HSE06's structures. The values in r²SCAN+rVV10 and the GGA RPBE are single points on r²SCAN's structures. The periodic images of each stage's fitted dipole are removed by this study's own model of layered dielectrics. Every functional's start, top and end were solved with a search for lower electronic states. This is one step at one site of one model, and another mechanism can be lower. The energies have no vibrations, tunnelling or temperature.", "known_errors": "Against 10 measured activation energies of H₂'s reaction with dangling bonds and of the H's loss, with zero-point terms, HSE06 was 0.35 eV off on average (16% of their size). That missed our marks, but beat predicting no change between like cases. The others' mean misses were: HISS 0.36 eV (17%), r²SCAN 0.39 eV (18%). At the Si and Ge of a channel, its barriers counted from H₂ in the gas were on average 0.33 eV too low (21%), and its energies to free an H atom 0.48 eV too high (18%). Some of the measured barriers count from H₂ dissolved in the oxide, which could move that first error by 0.1 eV (6%) either way. Those are all in Si, SiGe, SiC or SiO₂, and no other material's, passivant's or step's energy was checked. In 162 cases drawn at random, a wider search from another seed found a top over 0.1 eV lower in r²SCAN for 11, by up to 1.05 eV (65% of its barrier). In 124 cases, VASP's r²SCAN barrier on the same structures differed by 0.01 eV on average (0.9%). A site alone was relaxed once from the clean stack's structure, with no search for lower forms. ", "notes": ["The two paths differ in whether Zn53–O139, Zn45–O63 and Zn47–O70 change, so some of the functionals' spread may come from that."], "conventions": "The reaction energy is the end's less the start's. Each is this route's own local minimum, with the reactants or the products side by side, and their lowest form can lie well under it. Atoms keep their numbers in the clean stack, but for added ones and the site's own H, which follow those, and z runs across the layers. Each near atom is given in one periodic image, so a bond may cross the cell's edge. An IAO charge is an atom's charge in our DFT code's intrinsic atomic orbitals.", "bonds_in_HSE06": {"broken": ["In31–Si161", "Zn53–O92", "H246–H247"], "formed": ["In31–O198", "In31–O227", "In37–O139", "In39–H246", "Zn45–O63", "Zn53–O73", "Si161–H247"]}, "barrier_eV": {"HSE06": 1.22, "HISS": 1.27, "r²SCAN": 1.16, "r²SCAN+rVV10": 1.18, "RPBE": 1.29}, "reverse_barrier_eV": {"HSE06": 2.15, "HISS": 2.24, "r²SCAN": 2.16, "r²SCAN+rVV10": 2.16, "RPBE": 2.18}, "reaction_energy_eV": {"HSE06": -0.93, "HISS": -0.97, "r²SCAN": -1.0, "r²SCAN+rVV10": -0.98, "RPBE": -0.89}, "eV over the neutral site alone and H₂ in the gas": {"start": {"HSE06": 0.44, "HISS": 0.4, "r²SCAN": 0.35, "r²SCAN+rVV10": 0.24, "RPBE": 0.71}, "top": {"HSE06": 1.66, "HISS": 1.67, "r²SCAN": 1.51, "r²SCAN+rVV10": 1.41, "RPBE": 2.0}, "end": {"HSE06": -0.49, "HISS": -0.57, "r²SCAN": -0.65, "r²SCAN+rVV10": -0.75, "RPBE": -0.18}}, "agreement_of_the_functionals": {"spread_of_the_barrier": "0.13 eV, or 11% of HSE06's barrier", "all_give_the_reaction_energy_one_sign": true}, "paths": {"HSE06": {"distance_along_it_angstrom": [0.0, 0.96, 2.32, 3.63, 4.92, 6.2, 7.36], "uncorrected_energy_eV": [0.0, 0.02, 0.25, 1.22, -0.33, -0.85, -0.93], "lengths_angstrom": {"In31–Si161": [2.67, 2.67, 2.7, 3.11, 3.76, 4.23, 4.37], "In31–O198": [3.3, 3.28, 3.16, 2.79, 2.41, 2.42, 2.45], "In31–O227": [3.9, 3.91, 3.84, 3.39, 2.72, 2.25, 2.25], "In31–H247": [3.19, 2.83, 2.53, 2.16, 2.34, 2.89, 3.16], "In37–O139": [2.81, 2.72, 2.58, 2.57, 2.56, 2.53, 2.48], "In39–H246": [2.58, 3.05, 2.42, 1.88, 1.75, 1.75, 1.76], "Zn45–O63": [2.61, 2.51, 2.34, 2.32, 2.29, 2.25, 2.24], "Zn53–O73": [3.18, 3.07, 2.22, 2.19, 2.16, 2.13, 2.14], "Zn53–O92": [2.23, 2.31, 2.92, 2.94, 2.98, 3.07, 3.09], "Si161–H246": [3.05, 3.02, 2.82, 2.5, 2.52, 2.5, 2.57], "Si161–H247": [2.8, 2.71, 2.32, 1.73, 1.45, 1.45, 1.45], "H246–H247": [0.75, 0.75, 0.75, 1.01, 2.06, 2.26, 2.39]}}, "r²SCAN": {"distance_along_it_angstrom": [0.0, 1.05, 2.23, 3.58, 4.84, 5.96, 7.33], "uncorrected_energy_eV": [0.0, 0.06, 0.26, 1.16, -0.37, -0.83, -1.0], "lengths_angstrom": {"In31–Si161": [2.68, 2.68, 2.7, 3.13, 3.81, 4.17, 4.37], "In31–O198": [3.29, 3.26, 3.15, 2.74, 2.38, 2.41, 2.46], "In31–O227": [3.88, 3.87, 3.8, 3.31, 2.59, 2.26, 2.25], "In31–H247": [3.23, 2.87, 2.54, 2.19, 2.39, 2.82, 3.18], "In37–O139": [2.76, 2.62, 2.5, 2.5, 2.49, 2.47, 2.42], "In39–H246": [2.59, 3.01, 2.43, 1.89, 1.75, 1.76, 1.76], "Zn47–O70": [3.36, 3.33, 3.29, 3.21, 3.14, 2.96, 2.26], "Zn53–O73": [3.23, 2.89, 2.24, 2.19, 2.16, 2.14, 2.14], "Zn53–O92": [2.23, 2.46, 2.93, 2.95, 2.98, 3.06, 3.1], "Zn53–O139": [2.29, 2.43, 2.67, 2.71, 2.74, 2.79, 2.83], "Si161–H246": [3.06, 3.04, 2.88, 2.5, 2.52, 2.49, 2.58], "Si161–H247": [2.82, 2.71, 2.32, 1.74, 1.45, 1.45, 1.46], "H246–H247": [0.74, 0.75, 0.75, 1.0, 2.02, 2.25, 2.41]}}}, "hydrogen's_vibrations_in_r²SCAN": {"moving_atoms_with_all_others_held": ["H246", "H247"], "harmonic_modes_per_cm": {"start": [300, 365, 433, 510, 637, 4348], "top": ["599i", 603, 969, 1295, 1437, 1562], "end": [536, 704, 779, 883, 1668, 2331], "H₂ in the gas": [4437]}, "zero_point_energy_to_add_eV": {"barrier": {"H": -0.045, "D": -0.032}, "top_over_H₂_in_the_gas": {"H": 0.09, "D": 0.06}, "reverse_barrier": {"H": -0.064, "D": -0.045}, "reaction_energy": {"H": 0.019, "D": 0.013}}}, "rates": {"about": "Estimates as (kT/h) exp(−barrier/kT), with any zero-point term above, and with no entropy or tunnelling. They are for atoms that already lie as at that end, so the supply of a reactant isn't in them. A barrier under 0.15 eV has none, nor has a path with no top between its ends, or an end that is held or that lies over a dip. The isotope ratio is from the harmonic partition functions of the modes above. An error of 0.1 eV is a factor of 18 at 125 °C, and of 6 at 400 °C.", "forward at 125 °C": {"log10_per_second": {"HSE06": -2.0, "HISS": -2.6, "r²SCAN": -1.2, "r²SCAN+rVV10": -1.4, "RPBE": -2.8}, "spread_in_decades": 1.6, "rate_over_that_with_D_for_every_moving_H": 2.6}, "forward at 400 °C": {"log10_per_second": {"HSE06": 4.3, "HISS": 4.0, "r²SCAN": 4.8, "r²SCAN+rVV10": 4.6, "RPBE": 3.8}, "spread_in_decades": 1.0, "rate_over_that_with_D_for_every_moving_H": 2.3}, "reverse at 125 °C": {"log10_per_second": {"HSE06": -13.5, "HISS": -14.6, "r²SCAN": -13.6, "r²SCAN+rVV10": -13.6, "RPBE": -13.9}, "spread_in_decades": 1.1, "rate_over_that_with_D_for_every_moving_H": 2.0}, "reverse at 400 °C": {"log10_per_second": {"HSE06": -2.5, "HISS": -3.1, "r²SCAN": -2.5, "r²SCAN+rVV10": -2.5, "RPBE": -2.7}, "spread_in_decades": 0.6, "rate_over_that_with_D_for_every_moving_H": 1.7}}, "electrons_in_HSE06": {"gap of amorphous InGaZnO₄, eV": 2.62, "start": {"iao_charges": {"H246": -0.04, "H247": 0.08, "Si161": 1.33, "In31": 0.84, "In39": 1.2}, "localised orbitals over the valence edge of amorphous InGaZnO₄": [{"eV": 0.16, "spin": "both", "filling": 1.0, "largest_shares": {"Si161": 0.22, "O100": 0.17, "In31": 0.15, "O68": 0.06}}]}, "top": {"iao_charges": {"H246": -0.14, "H247": -0.02, "Si161": 1.34, "In31": 1.1, "In39": 1.11}, "localised orbitals over the valence edge of amorphous InGaZnO₄": [{"eV": 1.25, "spin": "both", "filling": 1.0, "largest_shares": {"H246": 0.23, "Si161": 0.18, "H247": 0.15, "O100": 0.06}}]}, "end": {"iao_charges": {"H246": -0.21, "H247": -0.16, "Si161": 1.5, "In31": 1.24, "In39": 0.99}, "localised orbitals over the valence edge of amorphous InGaZnO₄": [{"eV": 0.11, "spin": "both", "filling": 1.0, "largest_shares": {"H246": 0.3, "O68": 0.11, "In39": 0.05}}]}}, "ends_in_HSE06": {"start": [{"atom": "H246", "bonds_angstrom": {"H247": 0.745}}, {"atom": "H247", "bonds_angstrom": {"H246": 0.745}}, {"atom": "Si161", "bonds_angstrom": {"O201": 1.626, "O137": 1.65, "O223": 1.667, "In31": 2.669}, "bond_angles_degrees": [103.7, 104.3, 108.9, 109.0, 113.6, 116.3]}, {"atom": "In31", "bonds_angstrom": {"O100": 2.057, "O217": 2.144, "O124": 2.219, "O68": 2.424, "Si161": 2.669}}, {"atom": "In39", "bonds_angstrom": {"O70": 2.057, "O236": 2.076, "O84": 2.107, "O68": 2.225, "O231": 2.234}}], "end": [{"atom": "H246", "bonds_angstrom": {"In39": 1.757}}, {"atom": "H247", "bonds_angstrom": {"Si161": 1.454}}, {"atom": "Si161", "bonds_angstrom": {"H247": 1.454, "O201": 1.631, "O137": 1.638, "O223": 1.661}, "bond_angles_degrees": [104.0, 107.5, 108.1, 108.9, 112.7, 115.4]}, {"atom": "In31", "bonds_angstrom": {"O100": 2.063, "O68": 2.137, "O217": 2.171, "O124": 2.19, "O227": 2.246, "O198": 2.447}}, {"atom": "In39", "bonds_angstrom": {"H246": 1.757, "O236": 2.104, "O70": 2.153, "O231": 2.32, "O84": 2.346, "O68": 2.414}}]}, "near_atoms_in_HSE06_angstrom": {"start": {"H247": [-1.65, 0.36, 0.84], "H246": [-1.16, 0.25, 1.4], "Si161": [-0.51, -1.07, -1.28], "In31": [0.96, 1.12, -0.84], "O223": [-2.1, -0.73, -0.93], "In39": [1.18, -0.43, 2.23], "O137": [0.04, -2.46, -0.58], "O68": [2.09, 1.37, 1.29], "O217": [-0.12, 2.8, -0.05], "O236": [2.46, -1.51, 0.99], "O100": [0.42, 1.79, -2.71], "O201": [-0.52, -1.39, -2.87], "O231": [0.01, 1.31, 3.0], "O70": [-0.31, -1.75, 2.74], "Zn42": [2.04, -2.75, -0.55], "In21": [-1.07, 2.81, 1.86], "O124": [3.1, 0.96, -1.4], "Zn43": [3.66, -0.42, -0.12], "Zn47": [-1.0, -3.89, 0.15], "O74": [-2.87, 2.44, 1.0], "Si148": [-3.44, -0.42, -1.84], "Ga2": [1.75, 2.3, 2.94], "O219": [-3.59, -0.5, 2.3], "Zn49": [-2.17, -1.42, 3.25], "O84": [2.49, 0.21, 3.75], "Si141": [-0.13, 4.17, -0.92], "O199": [-2.99, -0.61, -3.38], "Si173": [-1.68, -1.37, -4.01], "Si162": [1.28, 2.01, -4.02], "O198": [1.27, 4.3, -1.68], "Zn53": [4.04, 2.39, 0.94], "In37": [-3.95, 1.51, 2.57], "O227": [3.02, 4.02, 0.77], "O139": [4.94, 0.28, 1.19], "O73": [3.07, 3.02, 3.91], "O92": [5.38, 3.05, -0.7], "Zn45": [-5.0, -3.13, 3.36], "O63": [-4.4, -2.01, 5.65]}, "top, those over 0.1 Å from the start": {"H247": [0.0, 0.0, 0.0], "H246": [-0.36, -0.01, 0.94], "Si161": [-0.47, -0.96, -1.36], "In31": [1.27, 1.56, -0.81], "O223": [-2.05, -0.62, -0.97], "In39": [1.02, -0.54, 2.1], "O137": [0.1, -2.36, -0.67], "O217": [-0.17, 2.92, -0.03], "O100": [0.51, 1.72, -2.7], "O201": [-0.51, -1.31, -2.95], "O231": [-0.1, 1.26, 3.05], "O70": [-0.32, -1.93, 2.81], "Zn42": [2.14, -2.69, -0.57], "O124": [3.26, 1.03, -1.44], "Zn43": [3.76, -0.32, -0.09], "Zn47": [-0.96, -3.74, 0.12], "Si148": [-3.4, -0.31, -1.84], "Ga2": [1.61, 2.14, 3.0], "O219": [-3.41, -0.5, 2.24], "O84": [2.3, 0.14, 3.67], "Si141": [-0.13, 4.29, -0.91], "Zn53": [3.85, 2.6, 1.52], "In37": [-4.01, 1.44, 2.48], "O139": [5.05, 0.25, 1.3], "O73": [3.23, 2.73, 3.61], "O92": [5.44, 3.27, -0.86], "Zn45": [-4.97, -3.06, 3.49], "O63": [-4.55, -2.04, 5.52]}, "end, those over 0.1 Å from the start": {"H247": [0.45, -0.22, -1.9], "H246": [0.04, 0.25, 0.41], "Si161": [-0.51, -1.27, -1.59], "In31": [1.76, 2.33, -0.59], "O223": [-1.96, -0.66, -1.04], "In39": [0.93, -0.45, 1.75], "O137": [0.22, -2.35, -0.6], "O68": [2.27, 1.51, 1.32], "O217": [-0.13, 3.21, 0.01], "O236": [2.64, -1.44, 1.04], "O100": [0.82, 1.86, -2.36], "O201": [-0.91, -2.04, -2.97], "O231": [-0.11, 1.22, 2.98], "O70": [-0.32, -2.05, 2.48], "Zn42": [2.22, -2.71, -0.52], "O124": [3.44, 1.16, -1.38], "Zn43": [3.81, -0.27, -0.1], "Zn47": [-0.79, -3.41, 0.65], "Si148": [-3.35, -0.33, -1.84], "Ga2": [1.65, 2.06, 3.08], "O219": [-3.28, -0.49, 2.15], "Zn49": [-2.08, -1.5, 3.25], "O84": [2.23, 0.15, 3.6], "Si141": [-0.15, 4.59, -0.86], "Si173": [-1.92, -1.52, -4.13], "Si162": [1.38, 2.05, -3.84], "O198": [1.27, 4.49, -1.64], "Zn53": [3.88, 2.68, 1.64], "In37": [-4.0, 1.4, 2.44], "O227": [2.92, 3.93, 0.47], "O139": [5.14, 0.23, 1.31], "O73": [3.23, 2.8, 3.67], "O92": [5.52, 3.31, -0.91], "Zn45": [-4.96, -3.04, 3.55], "O63": [-4.56, -2.05, 5.52]}}, "other_routes_in_r²SCAN": ["Its top lies 0.38 eV over the given one's, and in it O100–Si161 also breaks, Si161–H247 also forms and Si161–H246 doesn't change as named."], "run_times": ["r²SCAN relaxation in our DFT code (245 atoms): 64 s on 16 vCPUs (AMD EPYC).", "r²SCAN single point with a search for lower states in our DFT code, 5 runs (244 to 246 atoms): 119 to 237 s each on 16 vCPUs (AMD EPYC, Intel Xeon).", "sketches of the reaction's routes from a model of springs: 5 s on 2 vCPUs (AMD EPYC).", "searches for saddles and their ends with a learned potential, and not DFT (246 atoms): 20 s on one shared H100.", "r²SCAN single point in our DFT code, 3 runs (246 atoms): 44 to 75 s each on 16 vCPUs (AMD EPYC).", "r²SCAN relaxation of a reaction's end in our DFT code, 7 runs (244 to 246 atoms): 131 to 413 s each on 16 vCPUs (AMD EPYC, Intel Xeon).", "search of the reaction's routes with the learned potential PET-MAD (246 atoms): 1,730 s on 16 vCPUs (AMD EPYC).", "r²SCAN elastic band in our DFT code, 2 runs (246 atoms): 1,163 to 2,052 s each on 16 vCPUs (AMD EPYC).", "HSE06 relaxation in our DFT code (245 atoms): 499 s on 16 vCPUs (AMD EPYC).", "HSE06 single point with a search for lower states in our DFT code, 3 runs (245 to 246 atoms): 35 to 36 s each on one H200.", "HSE06 relaxation of a reaction's end in our DFT code, 3 runs (244 to 246 atoms): 21 to 30 s each on one H200.", "HSE06 elastic band in our DFT code (246 atoms): 145 s on one H200.", "HSE06 single point with a search for lower states in our DFT code, 2 runs (244 to 246 atoms): 37 to 38 s each on one H100.", "HISS single point with a search for lower states in our DFT code, 5 runs (244 to 246 atoms): 58 to 73 s each on one H200.", "RPBE single point with a search for lower states in our DFT code, 5 runs (244 to 246 atoms): 85 to 154 s each on 16 vCPUs (AMD EPYC, Intel Xeon).", "r²SCAN+rVV10 single point with a search for lower states in our DFT code, 5 runs (244 to 246 atoms): 113 to 229 s each on 16 vCPUs (AMD EPYC).", "r²SCAN displacements of hydrogen in our DFT code, 3 runs (246 atoms): 423 to 873 s each on 16 vCPUs (AMD EPYC, Intel Xeon)."]}